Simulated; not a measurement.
{"formula": "HfCrFe", "space_group": "Imma", "property": "optical response and colour of a metal", "method": {"name": "r²SCAN", "program": "dft", "known_error": "In our tests on 21 metals, its reflectance near 633 nm missed the measured one by 4 percentage points in the median, but by 19 to 28 in copper, TiN and AuAl₂, and in an earlier test by 38 in VN."}, "notes": ["The spectrum is that of independent particles, without local fields or spin–orbit coupling. The free electrons' damping isn't calculated, but taken as 0.1 eV. The transitions between bands are smeared by 0.1 eV, and their lifetimes, which would smooth peaks and dips, are left out.", "A reflectance is a flat surface's at normal incidence, and the colour is that of its mirror reflection in daylight. They and ε are means over polarisations. The film is free-standing and has that mean ε, and the sunlight is AM1.5G. The sphere is far smaller than the wavelength, and a value for a range is a mean over photon energy.", "These are the figures of the magnetic order that is given, and can change much with that order. The plasma energy and colour can be far off if the moments are false. Its magnetic order, with its orbitals, has less symmetry than the structure, and so adds to any difference between polarisations. Domains, or warmth, would average that part out.", "The lowest plasmon is taken as the first energy at which ε₁ rises through zero with an ε₂ under 2, or under 5 if that zero is sharp. The strongest peak of energy loss can lie far higher. Over 8 eV ε₁ often grazes zero, so the plasmon can be many eV wide, and another zero could have counted. Its energy hasn't been tested against measurement.", "The remaining notes are on the crystal's structure and ground state.", "r²SCAN puts the magnetic metals Cr, Fe and Co too low in energy beside many of their compounds, so one that has been made can seem unstable, most of all where that element is among its competing phases.", "A non-collinear magnetic order, of which none was calculated, may be lower.", "r²SCAN can give a metal moments that are too large, or that the real one lacks, and can choose the wrong order."], "caution": "The crystal's structure or ground state is in some doubt; see the notes after the results.", "values": {"unscreened_plasma_energy_of_free_electrons_eV": 3.64, "polarisation_of_plasmon_and_onset": "along c", "lowest_plasmon_eV": 18.65, "interband_onset_eV": null, "reflectance_percent": {"450 nm": 56, "550 nm": 59, "633 nm": 60, "650 nm": 60}, "permittivity_at_633_nm": {"ε1": 1.0, "ε2": 31}, "interband_ε2": {"0.5 eV": 37, "0.75 eV": 37, "1 eV": 35, "1.25 eV": 33, "1.5 eV": 34, "2 eV": 30, "3 eV": 18, "5 eV": 8.7}, "colour_CIELAB": {"L*": 81, "a*": 0, "b*": 2, "C*": 2}, "sunlight_absorbed_by_an_opaque_piece_percent": 41, "daylight_through_a_10_nm_film_percent": 16, "width_of_hyperbolic_range_eV": null, "absorption_of_a_small_sphere_in_water_um2_per_um3": {"400 to 700 nm": 11, "700 to 1350 nm": 3.5}, "mean_interband_ε2_from_800_to_2500_nm": 35}, "structure": {"cell": {"a": 4.969, "b": 5.02, "c": 7.214}, "sites": [["Hf", "4e", 0, 0.25, 0.6254], ["Cr", "4c", 0.25, 0.25, 0.25], ["Fe", "4a", 0, 0, 0]], "relaxed_in": "r²SCAN", "starting_structure": "a calculated one from the Alexandria database"}, "ground_state": {"method": "r²SCAN", "program": "dft", "energy_above_hull_meV_per_atom": 93, "magnetic_order": "ferrimagnetic"}, "notes_on_the_results": {"notes": ["The free electrons' plasma energy is 3.64 eV (3.4 along a, 3.7 along b and 3.8 along c). The plasmon is given for light polarised along c, where the crystal conducts best. That polarisation's ε₁ first rises through zero at 0.62 eV, but with an ε₂ of 42 that is too damped to count as a plasmon. The lowest zero that is sharp, or has little loss, is the plasmon at 18.65 eV.", "For light polarised along c, the ε₂ of the transitions between bands is already over 1 at 0.3 eV, the lowest energy that is looked at, so no onset is given. A clear window, in which it stays under 1 just above the plasmon, is looked for only where the plasmon lies under 5 eV.", "At 633 nm, by axis, ε is 3.2 + 31i along a, −0.53 + 30i along b and 0.44 + 33i along c. Depending on the polarisation, it reflects 59% along a, 60% along b and 61% along c, a contrast of 2 points.", "The absorption of a small sphere of it in water has no strong, clear peak between 0.5 and 5 eV, but rises to 61 μm² per μm³ by 5 eV. The sphere's plasmon needs ε₁ near −3.5 and a small ε₂.", "From 1.89 eV to 2.40 eV, ε₁ is negative for one polarisation and positive for another, and that is the widest of several such stretches. But to count as hyperbolic it has to be larger in size than ε₂ in both, and no such range is 0.05 eV wide. Within that stretch it comes nearest at 2.18 eV, where ε is 2.1 + 27i along a, −0.33 + 27i along b and −2.1 + 28i along c.", "The order of its spins splits polarisations that the structure makes alike, so its contrast between polarisations and any hyperbolic range may owe something to that order, and aren't given as values.", "The remaining notes are on the crystal's structure and ground state.", "In its magnetic order, a distortion strains the crystal by up to 2.7%, which is averaged out in the structure that is given."]}, "run_times": {"this_property": ["r²SCAN single point with independent-particle optics (6 atoms, 10×10×10 k-mesh, 117 bands, k·p interpolation between the k-points, spin-polarised): 1.9 min on 16 vCPUs (AMD EPYC)."]}}